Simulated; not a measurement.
{"formula": "Cu3NbO4", "space_group": "I-42m", "property": "plasma frequency and Fermi velocity", "method": {"name": "r²SCAN", "program": "The DFT code and BoltzTraP2 26.3.1", "known_error": "In our tests on 28 metals, its plasma frequencies missed the measured ones by 13% in the median and were mostly too high, most of all in the magnets Fe and FeSn, at 1.7 and 2.6 times the measured."}, "notes": ["BoltzTraP2 interpolated the bands from 452 irreducible k-points. The sums over the Fermi surface are at 300 K, without spin–orbit coupling. The plasma frequency is Drude's, unscreened. All electrons are taken to have one mean free path λ, which isn't calculated. Correlations that make electrons heavier are left out.", "The remaining notes are on the crystal's structure and ground state.", "r²SCAN binds monovalent Cu in oxides too weakly against divalent Cu and the metal, by about 0.1 eV for each Cu atom in our test against measurement. So it makes Cu₂O unstable against CuO and Cu, though the real one is stable.", "r²SCAN puts Cu's and Ag's filled d levels too high, so such a compound's gap is typically 0.8 to 1.5 eV too narrow, and can close."], "caution": "Some of these results are doubtful; see the notes after them.", "structure": {"cell": {"a": 4.65, "c": 9.142}, "sites": [["Cu", "2a", 0, 0, 0], ["Cu", "4d", 0, 0.5, 0.25], ["Nb", "2b", 0, 0, 0.5], ["O", "8i", 0.2347, 0.2347, 0.3816]], "relaxed_in": "r²SCAN", "starting_structure": "a calculated one from the Open Quantum Materials Database"}, "values": {"plasma_frequency_eV": 0.36, "rms_fermi_velocity_1e5_m_per_s": 1.48, "resistivity_times_mean_free_path_1e-16_ohm_m2": 726, "lowest_plasma_frequency_eV": 0.34, "highest_plasma_frequency_eV": 0.4, "resistivity_times_mean_free_path_along_best_axis_1e-16_ohm_m2": 537, "resistivity_times_mean_free_path_along_worst_axis_1e-16_ohm_m2": 880}, "ground_state": {"method": "r²SCAN", "program": "dft", "energy_above_hull_meV_per_atom": 206, "magnetic_order": "none"}, "notes_on_the_results": {"notes": ["The plasma frequency is 0.34 eV in the ab plane and 0.40 along c, with a root mean square of 0.36.", "The resistivity times λ is 880 × 10⁻¹⁶ Ω m² in the ab plane and 537 along c, with a harmonic mean of 726.", "In this method it has few carriers, whose number rests on a slight overlap of the bands, so these figures are only rough."]}, "run_times": {"this_property": ["r²SCAN single point with band energies, 2 runs (8 atoms, 432 k-points): 15 s (bands at 84 k-points) and 25 s (bands at 180 k-points) on 4 vCPUs (AMD EPYC).", "r²SCAN single point with band energies, 3 runs (8 atoms, 432 k-points): from 7 s (bands at 320 k-points) to 14 s (bands at 452 k-points) on 16 vCPUs (AMD EPYC), summing to 33 s.", "BoltzTraP2, band interpolation and Boltzmann transport, 3 runs (8 atoms, 4 bands): from 3 s (84 irreducible k-points) to 4 s (452 irreducible k-points) on 4 vCPUs (Intel Xeon), summing to 11 s.", "Together these used 12 vCPU-minutes."]}}